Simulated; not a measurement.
{"formula": "TiB2", "space_group": "P6/mmm", "property": "dilute substitutional solute", "of": {"solute": "Si"}, "method": {"name": "r²SCAN supercell, relaxed in a fixed cell and corrected for its strain", "program": "dft", "known_error": "In pure non-magnetic metals, plain r²SCAN missed 22 measured heats of solution by 0.13 eV on average and up to 0.5, 32 changes of volume by 0.6 Å³ and up to 3.8, with transition metals' the worst, and 18 bindings with a vacancy by 0.07 eV and up to 0.2, and all three heats at saturation were 0.3 to 0.7 eV too high; no compound was checked."}, "notes": ["One atom of Si took the place of one of B or Ti in a supercell of 81 atoms that repeats every 9.6 Å, and the atoms were relaxed in the fixed cell. Each of two unlike sites was calculated.", "No site between the atoms was calculated. Each relaxation kept its starting symmetry, so a lower form with less would have been missed. Zero-point motion and the entropy of vibrations are left out.", "In a compound the vacancy that binds most strongly may be a rare one, and the commonest may bind much less, or be repelled."], "caution": "Some of these results are doubtful; see the notes after them.", "structure": {"cell": {"a": 3.025, "c": 3.222}, "sites": [["Ti", "1a", 0, 0, 0], ["B", "2d", "1/3", "2/3", 0.5]], "relaxed_in": "r²SCAN", "starting_structure": "a measured one from the Crystallography Open Database"}, "values": {"replaces": "B", "heat_of_solution_from_its_element_eV": 1.61, "chemical_potential_of_the_replaced_atom_for_that_heat_from_its_element_eV": -1.55, "heat_of_solution_at_saturation_eV": 2.31, "change_of_volume_Å3_per_solute_atom": 9.3, "strongest_binding_with_a_neighbouring_vacancy_eV": 1.95, "that_vacancy_is_of": "B"}, "ground_state": {"method": "r²SCAN", "program": "dft", "energy_above_hull_meV_per_atom": 0, "magnetic_order": "none"}, "notes_on_the_results": {"notes": ["Its heat of solution on B is 1.61 eV, counted from Si (space group Fd-3m). That is for the growth of the host that favours the solute most, with a chemical potential, counted from the element at 0 K, of −1.55 eV for B, in equilibrium with solid Ti₂B₃ from Alexandria. It would be 3.01 eV on Ti, in the growth that favours each. At saturation the heat on B is 2.31 eV, with chemical potentials, counted from the elements at 0 K, of −0.05 eV for Si and −0.90 eV for B, in equilibrium with solid TiSi₂ from the Materials Project. The higher that is, the less dissolves.", "Relaxing moves the nearest atoms: 3 B by 0.15 Å outwards on average. By the cell's stress and the host's bulk modulus, each atom of Si would swell the crystal by 9.3 Å³, or 109% of a mean atom's volume. For the fixed cell's strain, 0.07 eV has been taken off its energy there. For so large a misfit, larger cells changed the heats by up to 0.2 eV in our tests. No moment was put on the solute.", "Its binding energy with a vacancy of B at 1.75 Å is 1.95 eV, so they attract. There the Si moves 0.50 Å towards the empty site, which is 29% of the way. That is counted from the solute and the vacancy in cells of their own, with every cell corrected for its strain."]}, "run_times": {"this_property": ["Choice of a supercell: 2 s on 16 vCPUs (Intel Xeon).", "r²SCAN single point, 11 runs: from 9 s (3 atoms, 5,832 k-points) to 3.0 min (80 atoms, 6×6×6 k-mesh) on 16 vCPUs (AMD EPYC), summing to 9.4 min.", "r²SCAN relaxation in a fixed cell, 8 runs (3×3×3 k-mesh): from 15 s (81 atoms, 4 steps) to 52 s (80 atoms, 6 steps) on 16 vCPUs (AMD EPYC), summing to 4.0 min.", "Together these used 3.6 vCPU-hours.", "Its runs, timed or not, include those on the perfect crystal, but not any shared ones behind its elements' energies and its competing phases."]}}